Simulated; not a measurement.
{"title": "The residual resistivity of Al3Zr (D023) with Al on sites of Zr, 2.9 for each 100 of all its sites, which is 12% of its Zr sites", "composition, at.%": {"Zr": 22.1, "Al": 77.9}, "the perfect crystal": "Al3Zr (D023), I4/mmm (139)", "series": ["The residual resistivity of Al3Zr (D023) with Al on sites of Zr", "The residual resistivity of Al3Zr (D023) with defects, about 3 for each 100 of all the crystal's sites", "The residual resistivity of aluminides with Al on sites of the other element, about 3 for each 100 of all the crystal's sites"], "method": "The Kubo–Greenwood formula, summed by our own script on the levels and velocities of plane-wave PAW DFT in VASP 6.6.1, in r²SCAN, PBEsol and LDA, all on structures that PBEsol relaxed at 400 eV on 2×2×2 k-points. Each method has one self-consistent run on each cell, on 8 other inequivalent k-points, at 400 eV, with a Gaussian smearing of 0.1 eV and the PBE PAW datasets Al and Zr_sv. The runs have no spin, and no moments were tried. A periodic cell conducts perfectly by itself, so each one's conductivity, as a mean over directions, was summed with an added scattering rate η of 0.1 to 0.5 eV (a Lorentzian's half width), and fitted to 1/(ρ + aη) + cη. The result is the cells' mean ρ, and the extrapolation is our own. The atoms are at rest, so it leaves out phonons, as well as grain boundaries, surfaces, spin–orbit coupling and localisation beyond the cell.", "structures found by": "Three supercells of different shapes each had 52 Zr and 156 Al sites. In each, 6 random Zr atoms were replaced by Al. Each cell was shaken and relaxed on the learned potential PET-MAD, and PBEsol then relaxed its atoms and its cell. The disorder is frozen in, and wasn't annealed. We didn't calculate whether the crystal would hold so much, or would hold it in this form, so a real film may instead have other defects, clusters or a second phase.", "our tests": "We compared about 680 of our results with about 3 defects for each 100 sites, in PBEsol, with the dilute limit by another method and program, which they needn't match exactly. In hosts with ample carriers, about 530 defects with no spin gave a median of 0.99 times that limit, with four fifths between 0.78 and 1.22 times, and all between 0.3 and 2.5. Another 70 weak scatterers, whose limit is under 5 µΩ·cm, gave 0.8 to 2.3 times, and 34 that were run with spin 0.2 to 1.9. In semimetals and other hosts with few carriers, 46 gave 0.1 to 3.3 times. That leaves out the cases that we call unresolved and ten whose guests lay in another place, and no larger amount was compared. The functionals share these errors, so their spread is no bound on them.", "lab check": "This method narrowly passed its lab check on crystals. r²SCAN (or PBEsol, for three with moments) was off by a factor of 1.32 on average, where our limit for passing is 1.35, against the measured residual resistivities of 21 crystals with 2 to 26% of vacancies or solutes. It gave 0.6 to 1.3 times the measured value, but 3.5 times for one nitride whose perfect crystal is unstable. It put in the right order all ten pairs that differ only in amount, and whose measured values differ by over 20%. None had interstitials or exchanged atoms, and none was of NiAl, TiN, Ru, Mo, Rh or Ir.", "results": {"r²SCAN": {"the residual resistivity, in µΩ·cm": 93.4, "the same from each cell alone, µΩ·cm": [89.6, 102, 88.6], "the same from η of 0.2 to 0.6 eV, µΩ·cm": 98.8, "the same for the perfect crystal, which should give zero, µΩ·cm": 1.9, "states at the Fermi level, per eV and atom": 0.28, "the perfect crystal's states there": 0.24}, "PBEsol": {"the residual resistivity, in µΩ·cm": 94.3, "the same from each cell alone, µΩ·cm": [89.2, 102, 92.1], "the same from η of 0.2 to 0.6 eV, µΩ·cm": 99.9, "the same for the perfect crystal, which should give zero, µΩ·cm": 2.5, "states at the Fermi level, per eV and atom": 0.3, "the perfect crystal's states there": 0.26}, "LDA": {"the residual resistivity, in µΩ·cm": 95.2, "the same from each cell alone, µΩ·cm": [89.4, 102, 94.0], "the same from η of 0.2 to 0.6 eV, µΩ·cm": 101, "the same for the perfect crystal, which should give zero, µΩ·cm": 2.5, "states at the Fermi level, per eV and atom": 0.3, "the perfect crystal's states there": 0.26}}, "the methods' range, as % of their mean": 2, "the resistivity over the number of defects for each 100 of all the sites, µΩ·cm": {"r²SCAN": 32, "PBEsol": 33, "LDA": 33}, "each element's rough share of the states at the Fermi level within the atoms' spheres, in r²SCAN, %": {"Zr": 68, "Al": 32}, "the relaxed cells, in PBEsol": {"density, g/cm³": 4.01, "the perfect crystal's density, g/cm³": 4.19, "swelling over the perfect crystal with as many sites, % by volume (unsure by 0.5 points or more)": -0.1, "the largest principal strain of any cell against the perfect crystal, at equal volumes, % (unsure by up to 2 points)": 0.6, "rms move of the atoms from their sites, Å": 0.06, "shortest and typical distance from an atom of the first element to the nearest of the second, Å": {"Zr–Zr": [3.92, 3.97], "Zr–Al": [2.79, 2.82], "Al–Al": [2.72, 2.8]}}, "the first cell": {"vectors, Å": [[-7.981, -11.971, 0.001], [11.984, -7.989, 0.002], [0.002, -0.003, 17.104]], "atoms, Å": [["Al", 0.04, -15.9, 14.83], ["Al", 1.95, -15.95, 17.06], ["Al", 0.02, -13.97, 17.04], ["Al", 1.97, -15.98, 4.28], ["Al", -0.01, -13.98, 4.29], ["Al", -0.01, -15.99, 6.45], ["Al", -0.03, -16.02, 10.73], ["Al", 4.01, -17.95, 8.54], ["Al", 2.0, -15.97, 8.56], ["Al", 4.01, -17.97, 12.84], ["Al", 2.09, -15.96, 12.84], ["Al", 1.98, -17.92, 15.0], ["Al", 2.01, -17.97, 2.1], ["Al", 5.97, -15.96, 0.04], ["Al", 3.98, -13.9, 0.04], ["Al", 6.02, -16.03, 4.26], ["Al", 3.95, -14.0, 4.28], ["Al", 4.03, -15.94, 6.42], ["Al", 4.02, -15.95, 10.68], ["Al", -1.91, -11.99, 17.04], ["Al", -3.99, -10.0, 0.01], ["Al", -1.99, -11.99, 4.3], ["Al", -3.95, -9.99, 4.28], ["Al", -3.97, -11.98, 6.41], ["Al", -4.01, -11.97, 10.7], ["Al", -0.01, -13.99, 8.59], ["Al", -1.99, -11.98, 8.57], ["Al", 0.03, -13.97, 12.82], ["Al", -2.06, -11.97, 12.84], ["Al", -1.96, -13.96, 14.97], ["Al", -1.96, -13.99, 2.11], ["Al", 0.06, -12.04, 14.85], ["Al", 1.99, -12.0, 17.1], ["Al", 0.02, -10.06, 17.06], ["Al", 1.93, -11.97, 4.3], ["Al", 0.0, -9.96, 4.28], ["Al", 0.0, -11.97, 6.43], ["Al", 0.01, -11.96, 10.72], ["Al", 4.06, -13.98, 8.5], ["Al", 2.01, -11.99, 8.55], ["Al", 4.03, -13.98, 12.85], ["Al", 2.08, -11.98, 12.82], ["Al", 2.01, -13.97, 15.0], ["Al", 1.99, -13.94, 2.11], ["Al", 3.93, -11.96, 2.27], ["Al", 5.93, -11.97, 0.06], ["Al", 4.0, -10.05, 0.03], ["Al", 6.01, -11.94, 4.27], ["Al", 3.98, -9.93, 4.28], ["Al", 4.03, -12.02, 6.39], ["Al", 4.02, -11.99, 10.67], ["Al", 6.03, -14.0, 6.26], ["Al", 7.93, -13.98, 8.5], ["Al", 6.0, -12.05, 8.48], ["Al", 8.0, -13.97, 12.84], ["Al", 6.01, -11.97, 12.83], ["Al", 6.0, -13.96, 15.0], ["Al", 5.97, -13.93, 2.17], ["Al", -1.98, -3.98, 0.01], ["Al", 7.99, -9.98, 0.03], ["Al", -2.0, -3.98, 4.28], ["Al", 8.0, -9.97, 4.27], ["Al", 7.97, -12.01, 6.41], ["Al", 7.99, -11.99, 10.68], ["Al", -4.0, -9.97, 8.55], ["Al", 6.0, -15.9, 8.49], ["Al", -4.01, -9.96, 12.84], ["Al", 5.99, -15.97, 12.84], ["Al", -6.0, -9.98, 15.0], ["Al", -6.0, -10.02, 2.13], ["Al", -1.98, -8.0, 17.1], ["Al", 7.98, -13.96, 0.03], ["Al", -1.97, -8.0, 4.28], ["Al", -3.93, -6.01, 4.27], ["Al", -4.0, -7.97, 6.42], ["Al", -4.0, -7.97, 10.69], ["Al", 0.01, -9.98, 8.56], ["Al", -2.0, -7.98, 8.55], ["Al", 0.0, -9.96, 12.84], ["Al", -2.01, -7.98, 12.84], ["Al", -1.96, -10.02, 14.98], ["Al", -1.98, -9.97, 2.13], ["Al", 2.01, -8.01, 17.09], ["Al", 0.01, -5.99, 0.0], ["Al", 1.99, -7.97, 4.27], ["Al", 0.01, -5.98, 4.28], ["Al", 0.02, -7.99, 6.41], ["Al", 0.0, -7.99, 10.71], ["Al", 4.02, -9.99, 8.55], ["Al", 2.02, -7.98, 8.56], ["Al", 4.01, -9.97, 12.82], ["Al", 2.01, -8.0, 12.83], ["Al", 1.99, -10.03, 14.99], ["Al", 2.01, -9.99, 2.12], ["Al", 6.0, -7.98, 17.09], ["Al", 4.01, -5.97, 17.08], ["Al", 6.01, -7.98, 4.26], ["Al", 4.0, -5.99, 4.27], ["Al", 4.0, -7.97, 6.42], ["Al", 4.02, -7.97, 10.68], ["Al", 7.97, -9.99, 8.54], ["Al", 5.99, -7.93, 8.61], ["Al", 8.01, -9.99, 12.82], ["Al", 6.0, -8.04, 12.84], ["Al", 5.99, -9.99, 14.98], ["Al", 5.96, -10.01, 2.13], ["Al", 10.04, -7.97, 0.04], ["Al", 8.01, -5.92, 17.04], ["Al", 9.94, -7.97, 4.28], ["Al", 7.98, -5.98, 4.27], ["Al", 7.98, -7.98, 6.43], ["Al", 7.97, -7.96, 10.69], ["Al", 0.0, -2.0, 8.54], ["Al", 9.97, -7.98, 8.56], ["Al", 0.0, -2.01, 12.82], ["Al", 10.0, -8.01, 12.82], ["Al", 10.01, -9.98, 14.98], ["Al", 10.02, -9.94, 2.14], ["Al", 0.0, -5.99, 8.55], ["Al", -2.01, -4.01, 8.54], ["Al", 0.0, -6.0, 12.83], ["Al", -1.99, -4.0, 12.83], ["Al", -2.0, -5.99, 14.97], ["Al", -1.99, -5.99, 2.15], ["Al", 1.99, -3.97, 0.01], ["Al", 0.0, -1.92, 0.05], ["Al", 2.02, -4.0, 4.27], ["Al", 0.01, -2.04, 4.28], ["Al", 0.01, -3.99, 6.4], ["Al", -0.01, -3.99, 10.7], ["Al", 4.06, -5.99, 8.61], ["Al", 2.01, -4.01, 8.56], ["Al", 3.94, -6.0, 12.83], ["Al", 1.98, -3.99, 12.82], ["Al", 2.0, -6.0, 14.96], ["Al", 2.0, -5.98, 2.14], ["Al", -1.9, -15.95, 17.03], ["Al", -3.97, -13.96, 17.09], ["Al", 5.99, -4.0, 4.28], ["Al", -3.97, -13.99, 4.27], ["Al", 4.01, -4.01, 6.42], ["Al", 4.01, -4.02, 10.69], ["Al", 5.97, -6.02, 10.85], ["Al", 7.93, -6.0, 8.61], ["Al", 5.99, -4.07, 8.63], ["Al", 8.04, -6.01, 12.85], ["Al", 5.93, -3.96, 12.84], ["Al", 6.04, -5.94, 14.95], ["Al", 6.0, -5.97, 2.1], ["Al", 3.99, -19.95, 2.28], ["Al", -6.05, -11.97, 0.06], ["Al", 3.99, -18.01, 0.05], ["Al", -5.92, -11.98, 4.27], ["Al", 3.98, -17.91, 4.29], ["Al", 0.0, 0.0, 6.38], ["Al", 0.0, -0.01, 10.68], ["Al", -3.97, -13.98, 8.57], ["Al", -5.98, -11.97, 8.55], ["Al", -4.03, -13.96, 12.84], ["Al", -5.99, -11.96, 12.82], ["Al", 1.98, -1.99, 14.98], ["Al", 1.98, -1.97, 2.13], ["Zr", 0.0, -15.97, 2.07], ["Zr", 2.04, -17.96, 10.58], ["Zr", 2.01, -17.97, 6.52], ["Zr", 3.99, -15.95, 2.05], ["Zr", 4.03, -15.97, 15.08], ["Zr", -3.95, -11.99, 2.03], ["Zr", -4.01, -11.96, 15.07], ["Zr", -1.99, -13.95, 10.62], ["Zr", -1.98, -13.98, 6.55], ["Zr", -0.02, -11.96, 2.08], ["Zr", 2.0, -13.98, 10.61], ["Zr", 1.96, -13.98, 6.54], ["Zr", 4.03, -11.98, 15.04], ["Zr", 6.01, -13.97, 10.61], ["Zr", 8.01, -11.98, 2.05], ["Zr", 8.01, -11.97, 15.1], ["Zr", -5.99, -9.97, 10.57], ["Zr", -5.98, -10.0, 6.51], ["Zr", -3.98, -7.99, 2.04], ["Zr", -4.01, -7.98, 15.11], ["Zr", -2.01, -9.98, 10.59], ["Zr", -1.98, -9.98, 6.54], ["Zr", 0.01, -7.97, 2.03], ["Zr", 0.01, -7.98, 15.09], ["Zr", 2.01, -10.0, 10.57], ["Zr", 2.01, -9.98, 6.53], ["Zr", 4.0, -7.96, 2.0], ["Zr", 4.01, -7.98, 15.05], ["Zr", 6.0, -10.0, 10.57], ["Zr", 5.98, -9.97, 6.5], ["Zr", 7.98, -7.98, 2.02], ["Zr", 7.99, -8.02, 15.06], ["Zr", 9.98, -10.0, 10.56], ["Zr", 9.99, -9.97, 6.52], ["Zr", -1.99, -5.99, 10.58], ["Zr", -1.96, -6.0, 6.53], ["Zr", 0.0, -4.0, 2.03], ["Zr", 0.0, -4.01, 15.08], ["Zr", 1.97, -5.99, 10.58], ["Zr", 2.0, -5.99, 6.53], ["Zr", 4.0, -3.99, 2.01], ["Zr", 3.96, -3.99, 15.06], ["Zr", 5.99, -5.99, 6.5], ["Zr", 4.01, -19.96, 15.04], ["Zr", 1.98, -2.0, 10.57], ["Zr", 2.01, -2.0, 6.52]]}, "run_times": ["relaxations with the learned potential PET-MAD, and not DFT, 4 runs (208 atoms): 33 to 44 s each on 4 vCPUs (AMD EPYC).", "PBEsol relaxation, in VASP, 4 runs (208 atoms): 794 to 2,273 s each on 32 vCPUs (AMD EPYC).", "r²SCAN single point with optical matrix elements, in VASP, 6 runs (208 atoms): 1,849 to 2,571 s each on 32 vCPUs (AMD EPYC).", "PBEsol single point with optical matrix elements, in VASP, 6 runs (208 atoms): 833 to 1,326 s each on 32 vCPUs (AMD EPYC).", "LDA single point with optical matrix elements, in VASP, 6 runs (208 atoms): 992 to 1,512 s each on 32 vCPUs (AMD EPYC)."]}